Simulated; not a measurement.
{"formula": "Th2CoNiSi4", "space_group": "Amm2", "property": "optical response and colour of a metal", "method": {"name": "r²SCAN", "program": "dft", "known_error": "In our tests on 21 metals, its reflectance near 633 nm missed the measured one by 4 percentage points in the median, but by 19 to 28 in copper, TiN and AuAl₂, and in an earlier test by 38 in VN."}, "notes": ["The spectrum is that of independent particles, without local fields or spin–orbit coupling. The free electrons' damping isn't calculated, but taken as 0.1 eV. The transitions between bands are smeared by 0.1 eV, and their lifetimes, which would smooth peaks and dips, are left out.", "A reflectance is a flat surface's at normal incidence, and the colour is that of its mirror reflection in daylight. They and ε are means over polarisations. The film is free-standing and has that mean ε, and the sunlight is AM1.5G. The sphere is far smaller than the wavelength, and a value for a range is a mean over photon energy.", "The lowest plasmon is taken as the first energy at which ε₁ rises through zero with an ε₂ under 2, or under 5 if that zero is sharp. The strongest peak of energy loss can lie far higher. Over 8 eV ε₁ often grazes zero, so the plasmon can be many eV wide, and another zero could have counted. Its energy hasn't been tested against measurement."], "structure": {"cell": {"a": 4.081, "b": 4.131, "c": 16.37}, "sites": [["Th", "2a", 0, 0, 0], ["Th", "2b", 0.5, 0, 0.2157], ["Co", "2a", 0, 0, 0.7902], ["Ni", "2b", 0.5, 0, 0.4289], ["Si", "2a", 0, 0, 0.3567], ["Si", "2a", 0, 0, 0.6508], ["Si", "2b", 0.5, 0, 0.5697], ["Si", "2b", 0.5, 0, 0.8577]], "relaxed_in": "r²SCAN", "starting_structure": "a guess, made by putting other elements into another crystal's structure, and relaxing or resizing it with learned potentials"}, "values": {"unscreened_plasma_energy_of_free_electrons_eV": 3.34, "least_unscreened_plasma_energy_over_polarisations_eV": 3.04, "polarisation_of_plasmon_and_onset": "along b", "lowest_plasmon_eV": 16.66, "interband_onset_eV": null, "reflectance_percent": {"450 nm": 48, "550 nm": 51, "633 nm": 52, "650 nm": 52}, "permittivity_at_633_nm": {"ε1": 1.9, "ε2": 20}, "interband_ε2": {"0.5 eV": 68, "0.75 eV": 45, "1 eV": 34, "1.25 eV": 30, "1.5 eV": 25, "2 eV": 19, "3 eV": 12, "5 eV": 12}, "colour_CIELAB": {"L*": 77, "a*": 0, "b*": 3, "C*": 3}, "sunlight_absorbed_by_an_opaque_piece_percent": 44, "daylight_through_a_10_nm_film_percent": 25, "width_of_hyperbolic_range_eV": 0.0, "absorption_of_a_small_sphere_in_water_um2_per_um3": {"400 to 700 nm": 15, "700 to 1350 nm": 5.1}, "mean_interband_ε2_from_800_to_2500_nm": 38}, "ground_state": {"method": "r²SCAN", "program": "dft", "energy_above_hull_meV_per_atom": 0, "magnetic_order": "none"}, "notes_on_the_results": {"notes": ["The free electrons' plasma energy is 3.34 eV (3.5 along a, 3.5 along b and 3.0 along c). The plasmon is given for light polarised along b, where the crystal conducts best. That polarisation's ε₁ first rises through zero at 1.88 eV, but with an ε₂ of 14 that is too damped to count as a plasmon. The lowest zero that is sharp, or has little loss, is the plasmon at 16.66 eV.", "For light polarised along b, the ε₂ of the transitions between bands is already over 1 at 0.3 eV, the lowest energy that is looked at, so no onset is given. A clear window, in which it stays under 1 just above the plasmon, is looked for only where the plasmon lies under 5 eV.", "At 633 nm, by axis, ε is −1.1 + 20i along a, 1.5 + 14i along b and 5.5 + 24i along c. Depending on the polarisation, it reflects 55% along a, 46% along b and 54% along c, a contrast of 9 points.", "The absorption of a small sphere of it in water has no strong, clear peak between 0.5 and 5 eV, but rises to 40 μm² per μm³ by 5 eV. The sphere's plasmon needs ε₁ near −3.5 and a small ε₂.", "From 0.65 eV to 3.06 eV, ε₁ is negative for one polarisation and positive for another, and that is the widest of several such stretches. But to count as hyperbolic it has to be larger in size than ε₂ in both, and no such range is 0.05 eV wide. Within that stretch it comes nearest at 0.79 eV, where ε is −21 + 58i along a, −19 + 47i along b and 10 + 25i along c."]}, "run_times": {"this_property": ["r²SCAN single point with independent-particle optics (8 atoms, 448 k-points, 224-point k-mesh for the optics, 114 bands, k·p interpolation between the k-points): 49 s on 4 vCPUs (AMD EPYC)."]}}